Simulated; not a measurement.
{"formula": "K2Fe(PO4)2", "space_group": "P-3", "property": "orbital make-up of the electronic states", "method": {"name": "r²SCAN+U (U = 2.5 eV on Fe), with Löwdin's projections of the states", "program": "our DFT code", "known_error": "In our tests on eleven compounds of Cr to Ni, VASP's U, which acts on other orbitals than our DFT code's, gave the d states 1 to 9 points more of the valence edge, in one made the lowest empty state another band's, and moved the d states' centre up by up to 0.4 eV and the anion's p down by up to 0.6 in the five where those were compared, while another choice of orbitals often changes a share by 10 to 60% of itself."}, "notes": ["Our DFT code projects the states on free atoms' orbitals, made orthogonal by Löwdin's method, and our own script averages over energy, so counts and shares are approximate.", "A shell's centre is the mean energy of the middle 80% of its filled states, over all its element's atoms, and its marks are the means around their 10% and 90% points. Its count includes its share of the bonds, so a formally empty shell has one too.", "What a shell has below the lowest energy that is counted, as in the 2s bands of N, O and F, is left out, so its count can be short.", "Energies are from the valence-band top, and states are counted down to −12 eV, or −17 for K 3p. A shell may have gaps between its marks, so its centre is a mean and needn't be a level. Weight in a distant band can pull a mark far out, and the centre too.", "The U lowers the filled states of the shell that it acts on and raises the empty ones, so these figures depend on its size.", "The shares of the highest filled and the lowest empty state are means over any states that are degenerate with them. Those within 0.3 eV can differ, since a flatter band nearby can outweigh that state.", "The rest of the states lies in shells that aren't named, such as most elements' outer s, or in no orbital, as between the atoms. Most metals' empty p shells aren't projected on, so their neighbours' counts and shares take in part of that weight.", "The remaining notes are on the crystal's structure and ground state.", "In our tests on oxides, the gap in r²SCAN with a U missed measured ones by 0.5 eV on average, and was about as often too wide as too narrow.", "r²SCAN+U can choose the wrong magnetic order, or give one to a crystal that really has none."], "caution": "The crystal's structure or ground state is in some doubt; see the notes after the results.", "values": {"filled_shells": {"K 3p": {"electrons_per_atom": 6.0, "centre_eV": -11.3, "lower_mark_eV": -11.4, "upper_mark_eV": -11.2}, "Fe 3d": {"electrons_per_atom": 5.6, "centre_eV": -5.72, "lower_mark_eV": -7.7, "upper_mark_eV": -1.9}, "P 3p": {"electrons_per_atom": 1.0, "centre_eV": -4.68, "lower_mark_eV": -6.6, "upper_mark_eV": -2.3}, "O 2p": {"electrons_per_atom": 5.0, "centre_eV": -2.56, "lower_mark_eV": -6.3, "upper_mark_eV": -0.4}}, "shares_within_0.3_eV_of_the_valence_band_top_percent": {"O 2p": 96, "Fe 3d": 3, "the rest": 2}, "shares_within_0.3_eV_of_the_conduction_band_bottom_percent": {"O 2p": 89, "Fe 3d": 9, "the rest": 2}, "shares_of_the_highest_filled_state_percent": {"O 2p": 93, "Fe 3d": 5, "the rest": 1}, "shares_of_the_lowest_empty_state_percent": {"O 2p": 86, "Fe 3d": 11, "the rest": 3}}, "structure": {"cell": {"a": 5.022, "c": 8.898}, "sites": [["K", "2d", "1/3", "2/3", 0.3467], ["Fe", "1a", 0, 0, 0], ["P", "2d", "1/3", "2/3", 0.8189], ["O", "2d", "1/3", "2/3", 0.6467], ["O", "6g", 0.0734, 0.3498, 0.8702]], "relaxed_in": "r²SCAN+U (U = 2.5 eV on Fe)", "starting_structure": "a calculated one, made by putting other elements into a structure from the Materials Project or the Crystallography Open Database and relaxing it with the learned potential PET-OMat"}, "ground_state": {"method": "r²SCAN+U", "program": "our DFT code", "energy_above_hull_meV_per_atom": 82, "magnetic_order": "antiferromagnetic", "kind_of_order_is_decided_in_this_method": false}, "notes_on_the_results": {"notes": ["The highest energy at which K 3p holds most of the states is −11.16 eV, and the next band begins 2.60 eV above that.", "The remaining notes are on the crystal's structure and ground state.", "In its magnetic order, a distortion strains the crystal by up to 0.9% and shifts atoms by up to 0.07 Å, which is averaged out in the structure that is given.", "The electrons with a U may settle in several states, and this is the lowest that a search found in this cell."]}, "run_times": {"this_property": ["Our DFT code, r²SCAN+U single point with density of states (26 atoms, 96 k-points, 588-point k-mesh for the density of states, spin-polarised): 3.3 min on 16 vCPUs (Intel Xeon)."]}}